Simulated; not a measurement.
{"subject": "A step of wet etching: the Si–Ge bond of SiH(GeH₃)₂–GeH₃, attacked in water by HF, with 3 further water molecules", "context": "The cluster is a free molecule that stands for one site of SiGe, with no lattice to hold it. The etchant is met in dilute HF. Clusters and etchants are crossed systematically, so this needn't be a workable etch, and one step's rate isn't a film's etch rate.", "cluster_smiles": "[GeH3][SiH:1]([GeH3])[GeH3:2]", "etchant_smiles": "[FH:3]", "numbered_atoms": "1 is the centre, 2 leaves it, and 3 or an atom like it attacks. Protons on N, O, S and halogens are free to move, so the names are of the starting forms.", "total_charge": 0, "method": {"search": "A learned potential (OrbMol-v2), with a correction for the solvent that we fitted to DFT, searched at random for the complexes, intermediates and saddles, with protons passing directly or by way of the other molecules. It kept only paths on which the named etchant breaks the named bond, though a water may bind the centre too, and which leave the cluster's other bonds whole. So an attack by another of the molecules, on another bond or on a capping group may be faster. Most of that search ran on a quicker network that we taught to copy the potential, which then refined the lowest. All structures are closed shells, so no path by way of radicals, or of the solid's own electrons and holes, was searched.", "structures_and_vibrations": "B3LYP-D4 in PySCF, in a C-PCM continuum of water with SMD's radii (but at least 2 Å for metals), then converged the lowest candidates, followed each saddle downhill to both its ends by relaxations in short steps, and gave the vibrations, by differences of its forces. Its basis is def2-SVP on H to F, and def2-TZVP on heavier atoms without the main groups' f functions, with diffuse functions on N, chalcogens and halogens. Every structure, vibration and energy here is from DFT or beyond. ", "energies": "Final energies are single points by PySCF, in the def2-TZVPD basis with density fitting, in SMD's continuum of water at 25 °C, with SMD18's radii for Br and I and at least 2 Å for each metal. Elements past Kr have def2's scalar-relativistic core potentials, and there is no other relativity, no spin–orbit coupling and no counterpoise correction. The second continuum is C-PCM, with 1.2 times the van der Waals radii (1.32 Å for H, and at least 2.4 Å for metals) and no surface tensions. The values in a vacuum are on the same structures. There most ions with two or more negative charges don't bind their last electrons, which only the basis holds in. CCSD(T) is a composite estimate of its basis limit in a vacuum, with ωB97M-V's solvation energy added: Hartree–Fock in quadruple zeta, MP2's correlation extrapolated from triple and quadruple zeta (both by PySCF), and Psi4's DLPNO-CCSD(T) less its local MP2 in triple zeta, with its normal cut-offs, but for a tight one on pairs and looser ones on triples. The bases are jun-cc-pV(n+d)Z for H, B to F and Al to Cl, cc-pwCVnZ for the d block, and aug-cc-pwCVnZ less its highest diffuse shell for the heavier p block, with core potentials from Cu on. The d block's outer cores and the heavier p block's d shells are correlated, and other cores are frozen. On 14 small reactions of ours, the local approximation was 0.014 eV (0.6% of their mean size) from canonical CCSD(T) on average, and at most 0.04 eV (3%), and bound every complex a little too weakly.", "charges_and_bond_orders": "Charges, Wiberg's bond orders (both in intrinsic atomic orbitals) and frontier levels are ωB97M-V's in SMD. Atoms are numbered by their lines in that point's own structure, and angles are in degrees.", "free_energies": "A free energy adds to each method's energy the zero-point and thermal terms of a rigid rotor and harmonic oscillator, with Grimme's free-rotor entropy for soft modes, at 1 mol/L. Each state is the lowest arrangement that was found for it, with no symmetry number or entropy of conformers, so values are for one bond. Changes of conformer and of hydrogen bonds, the moves of protons away from an intermediate's centre or within the reactants' and products' complexes, and a metal's uptake of water are all taken to be fast.", "barriers_and_rates": "The barrier is the largest rise in free energy along the path, from the separate reactants, their complex, or any intermediate that is reached before that rise's top. B3LYP-D4, with estimated thermal terms, judges which minima off the path are so reached. But where such a minimum seemed deep enough to raise the barrier, and its way in lay within about 30 kJ/mol of that top, ωB97M-V at 25 °C settles it for all methods. Every method's barrier is along the path that is lowest by ωB97M-V, which needn't be its own lowest. Rates are Eyring's, with no tunnelling or recrossing. The continuum is that of pure water at 25 °C at every temperature, which is a rough stand-in for a hot or concentrated bath, and its own entropy is counted in the energy. Bringing molecules together costs a gas's entropy here, so a barrier from the separate reactants probably grows too fast with temperature, by roughly 15 kJ/mol in 100 K, and these rates give no reliable activation energy."}, "known_errors": "These calculations missed their check against measurements, in every method. On 31 measured rates of molecules in water, ωB97M-V's barriers are 13 kJ/mol (17%) off on average, which is over a hundredfold in rate. It orders 49 of 53 clearly different pairs of molecules' rates rightly, but its differences are about as far off as the measured ones are large. Against 19 etch rates of Si, Ge and their compounds, each taken as one site's barrier, it's 27 kJ/mol (30%) off, and orders only 16 of 21 clear pairs rightly, so it doesn't predict selectivities. Its 22 activation energies are 30 kJ/mol (51%) too low on average. No molecule tested an oxidation, fluoride's attack on Si, or any bond of Si or Ge but Si–O, and nothing tested HfO₂, ZrO₂, a low-k film or any III–V compound but AlN. For bonds of Ge, ωB97M-V rightly makes SiGe slower than Si in TMAH, but with a barrier 40 kJ/mol (46%) too high. That of Ge in H₂O₂ is 57 (83%) too high, which wrongly makes it slower than Si there, though it really etches far faster. In our own tests, three new searches in place of the one, with an earlier and less thorough way of following them up, moved 102 barriers by 4 kJ/mol (6%) on average, 13 of them by over 10, and by at most 26. Converging and vibrating the structures again in a triple-zeta basis on every atom moved 21 smaller cases' barriers by 1.2 kJ/mol (1.4%) on average, and by at most 4. The forces leave out the grid's response. Adding it, on a finer grid, moved 34 structures' free energies by 0.3 kJ/mol on average (0.4% of a typical barrier), and by at most 3.", "separate_reactants": {"about": "The zero of every level is the cluster alone at 1 mol/L, and the etchant together with its waters at 1 mol/L, each in the continuum.", "cluster": {"centre": "Si2", "centre's_charge": 0.14, "centre's_neighbours": [{"atoms": "Si2–Ge4", "group": "GeH₃, which leaves", "length_ang": 2.39, "bond_order": 0.99, "charge": 0.24}, {"atoms": "Si2–Ge1", "group": "GeH₃", "length_ang": 2.39, "bond_order": 0.99, "charge": 0.24, "angle_from_the_leaving_atom": 110}, {"atoms": "Si2–Ge3", "group": "GeH₃", "length_ang": 2.391, "bond_order": 0.99, "charge": 0.24, "angle_from_the_leaving_atom": 110}, {"atoms": "Si2–H8", "group": "H", "length_ang": 1.49, "bond_order": 0.96, "charge": -0.1, "angle_from_the_leaving_atom": 109}], "highest_filled_eV": -9.488, "lowest_empty_eV": 1.269}, "etchant_with_its_waters": {"molecules": "HF + 3 H₂O", "highest_filled_eV": -11.694}}, "mechanism": "associative: the centre takes a new group, and the bond breaks afterwards", "lowest_path_found": [{"point": "the reactants' complex", "molecules": "Ge₃SiH₁₀ + HF + 3 H₂O", "free_energy_at_25_C_kJ_per_mol": {"ωB97M-V": 28.8, "PBE0-D3(BJ)": 27.5, "r²SCAN-D4": 28.8, "LC-ωPBE-D3(BJ)": 27.5, "ωB97M-V in C-PCM": 42.8}, "energy_without_thermal_terms_by_ωB97M-V_kJ_per_mol": -23.4, "centre": "Si2", "centre's_charge": 0.13, "centre's_neighbours": [{"atoms": "Si2–Ge4", "group": "GeH₃, which leaves", "length_ang": 2.393, "bond_order": 0.99, "charge": 0.24}, {"atoms": "Si2–Ge1", "group": "GeH₃", "length_ang": 2.391, "bond_order": 1.0, "charge": 0.25, "angle_from_the_leaving_atom": 109}, {"atoms": "Si2–Ge3", "group": "GeH₃", "length_ang": 2.392, "bond_order": 0.99, "charge": 0.24, "angle_from_the_leaving_atom": 112}, {"atoms": "Si2–H12", "group": "H", "length_ang": 1.49, "bond_order": 0.96, "charge": -0.1, "angle_from_the_leaving_atom": 108}]}, {"point": "saddle 1", "what": "Between the two ends of its descents, Si2–F5 forms, H19 moves from F5 to O7 and H22 moves from O7 to O6.", "unstable_mode_per_cm": "390i", "that_mode_mostly_changes": ["O7–H22", "O6–H22"], "free_energy_at_25_C_kJ_per_mol": {"ωB97M-V": 81.5, "PBE0-D3(BJ)": 80.2, "r²SCAN-D4": 76.4, "LC-ωPBE-D3(BJ)": 86.9, "ωB97M-V in C-PCM": 98.3}, "energy_without_thermal_terms_by_ωB97M-V_kJ_per_mol": 31.4, "note": "By ωB97M-V, with the thermal terms, it lies under a neighbouring minimum, and so is no barrier from that side.", "centre": "Si2", "centre's_charge": 0.45, "centre's_neighbours": [{"atoms": "Si2–Ge4", "group": "GeH₃, which leaves", "length_ang": 2.524, "bond_order": 0.78, "charge": 0.02}, {"atoms": "Si2–Ge1", "group": "GeH₃", "length_ang": 2.396, "bond_order": 0.96, "charge": 0.2, "angle_from_the_leaving_atom": 92}, {"atoms": "Si2–Ge3", "group": "GeH₃", "length_ang": 2.396, "bond_order": 0.96, "charge": 0.2, "angle_from_the_leaving_atom": 92}, {"atoms": "Si2–F5", "group": "F", "length_ang": 1.932, "bond_order": 0.26, "charge": -0.66, "hydrogen_bonds_accepted": 1, "angle_from_the_leaving_atom": 177}, {"atoms": "Si2–H12", "group": "H", "length_ang": 1.488, "bond_order": 0.91, "charge": -0.14, "angle_from_the_leaving_atom": 91}], "other_changing_bonds": [{"atoms": "F5–H19", "length_ang": 1.518, "bond_order": 0.15}, {"atoms": "O6–H22", "length_ang": 1.175, "bond_order": 0.45}, {"atoms": "O7–H22", "length_ang": 1.243, "bond_order": 0.39}]}, {"point": "intermediate 1", "what": "an adduct", "molecules": "Ge₃SiH₁₀F⁻ + H₃O⁺ + 2 H₂O", "free_energy_at_25_C_kJ_per_mol": {"ωB97M-V": 82.8, "PBE0-D3(BJ)": 82.3, "r²SCAN-D4": 78.9, "LC-ωPBE-D3(BJ)": 89.9, "ωB97M-V in C-PCM": 101.4}, "energy_without_thermal_terms_by_ωB97M-V_kJ_per_mol": 29.6, "centre": "Si2", "centre's_charge": 0.48, "centre's_neighbours": [{"atoms": "Si2–Ge4", "group": "GeH₃, which leaves", "length_ang": 2.397, "bond_order": 0.95, "charge": 0.19}, {"atoms": "Si2–Ge1", "group": "GeH₃", "length_ang": 2.398, "bond_order": 0.95, "charge": 0.2, "angle_from_the_leaving_atom": 123}, {"atoms": "Si2–Ge3", "group": "GeH₃", "length_ang": 2.541, "bond_order": 0.76, "charge": 0.0, "angle_from_the_leaving_atom": 91}, {"atoms": "Si2–F5", "group": "F", "length_ang": 1.886, "bond_order": 0.28, "charge": -0.66, "hydrogen_bonds_accepted": 1, "angle_from_the_leaving_atom": 90}, {"atoms": "Si2–H12", "group": "H", "length_ang": 1.489, "bond_order": 0.91, "charge": -0.15, "angle_from_the_leaving_atom": 119}], "imaginary_modes_counted_as_real_per_cm": ["30i"]}, {"point": "saddle 2", "what": "Between the two ends of its descents, Si2–Ge4 breaks and H19 moves from O7 to O6.", "unstable_mode_per_cm": "204i", "that_mode_mostly_changes": ["O7–H19", "O6–H19"], "free_energy_at_25_C_kJ_per_mol": {"ωB97M-V": 105.8, "PBE0-D3(BJ)": 110.5, "r²SCAN-D4": 105.0, "LC-ωPBE-D3(BJ)": 122.6, "ωB97M-V in C-PCM": 124.8}, "energy_without_thermal_terms_by_ωB97M-V_kJ_per_mol": 58.7, "centre": "Si2", "centre's_charge": 0.75, "centre's_neighbours": [{"atoms": "Si2–Ge4", "group": "GeH₃, which leaves", "length_ang": 3.321, "bond_order": 0.15, "charge": -0.31}, {"atoms": "Si2–Ge1", "group": "GeH₃", "length_ang": 2.391, "bond_order": 0.97, "charge": 0.21, "angle_from_the_leaving_atom": 82}, {"atoms": "Si2–Ge3", "group": "GeH₃", "length_ang": 2.395, "bond_order": 0.97, "charge": 0.21, "angle_from_the_leaving_atom": 87}, {"atoms": "Si2–F5", "group": "F", "length_ang": 1.671, "bond_order": 0.55, "charge": -0.62, "hydrogen_bonds_accepted": 0, "angle_from_the_leaving_atom": 164}, {"atoms": "Si2–H12", "group": "H", "length_ang": 1.482, "bond_order": 0.91, "charge": -0.14, "angle_from_the_leaving_atom": 63}], "other_changing_bonds": [{"atoms": "O6–H19", "length_ang": 1.148, "bond_order": 0.48}, {"atoms": "O7–H19", "length_ang": 1.277, "bond_order": 0.36}]}, {"point": "intermediate 2", "what": "an intermediate with the bond broken and a new group on the centre", "molecules": "Ge₂SiH₇F + GeH₃⁻ + H₃O⁺ + 2 H₂O", "free_energy_at_25_C_kJ_per_mol": {"ωB97M-V": 97.0, "PBE0-D3(BJ)": 102.6, "r²SCAN-D4": 98.5, "LC-ωPBE-D3(BJ)": 115.4, "ωB97M-V in C-PCM": 111.6}, "energy_without_thermal_terms_by_ωB97M-V_kJ_per_mol": 52.2, "centre": "Si2", "centre's_charge": 0.76, "centre's_neighbours": [{"atoms": "Si2–Ge4", "group": "GeH₃, which leaves", "length_ang": 3.85, "bond_order": 0.06, "charge": -0.25}, {"atoms": "Si2–Ge1", "group": "GeH₃", "length_ang": 2.395, "bond_order": 0.96, "charge": 0.21, "angle_from_the_leaving_atom": 78}, {"atoms": "Si2–Ge3", "group": "GeH₃", "length_ang": 2.396, "bond_order": 0.96, "charge": 0.2, "angle_from_the_leaving_atom": 76}, {"atoms": "Si2–F5", "group": "F", "length_ang": 1.669, "bond_order": 0.55, "charge": -0.62, "hydrogen_bonds_accepted": 0, "angle_from_the_leaving_atom": 177}, {"atoms": "Si2–H12", "group": "H", "length_ang": 1.482, "bond_order": 0.92, "charge": -0.14, "angle_from_the_leaving_atom": 76}]}, {"point": "saddle 3", "what": "Between the two ends of its descents, H20 moves from O6 to Ge4.", "unstable_mode_per_cm": "730i", "that_mode_mostly_changes": ["O6–H20", "Ge4–H20"], "free_energy_at_25_C_kJ_per_mol": {"ωB97M-V": 90.3, "PBE0-D3(BJ)": 96.2, "r²SCAN-D4": 89.4, "LC-ωPBE-D3(BJ)": 105.4, "ωB97M-V in C-PCM": 100.7}, "energy_without_thermal_terms_by_ωB97M-V_kJ_per_mol": 54.6, "note": "By ωB97M-V, with the thermal terms, it lies under a neighbouring minimum, and so is no barrier from that side.", "centre": "Si2", "centre's_charge": 0.77, "centre's_neighbours": [{"atoms": "Si2–Ge4", "group": "GeH₃, which leaves", "length_ang": 3.923, "bond_order": 0.04, "charge": -0.13}, {"atoms": "Si2–Ge1", "group": "GeH₃", "length_ang": 2.396, "bond_order": 0.96, "charge": 0.21, "angle_from_the_leaving_atom": 76}, {"atoms": "Si2–Ge3", "group": "GeH₃", "length_ang": 2.397, "bond_order": 0.96, "charge": 0.2, "angle_from_the_leaving_atom": 74}, {"atoms": "Si2–F5", "group": "F", "length_ang": 1.663, "bond_order": 0.56, "charge": -0.61, "hydrogen_bonds_accepted": 0, "angle_from_the_leaving_atom": 179}, {"atoms": "Si2–H12", "group": "H", "length_ang": 1.483, "bond_order": 0.92, "charge": -0.14, "angle_from_the_leaving_atom": 77}], "other_changing_bonds": [{"atoms": "Ge4–H20", "length_ang": 1.927, "bond_order": 0.46}, {"atoms": "O6–H20", "length_ang": 1.174, "bond_order": 0.45}]}, {"point": "the products' complex", "molecules": "Ge₂SiH₇F + GeH₄ + 3 H₂O", "free_energy_at_25_C_kJ_per_mol": {"ωB97M-V": -32.8, "PBE0-D3(BJ)": -4.9, "r²SCAN-D4": -13.9, "LC-ωPBE-D3(BJ)": -22.2, "ωB97M-V in C-PCM": -22.5}, "energy_without_thermal_terms_by_ωB97M-V_kJ_per_mol": -69.6, "centre": "Si2", "centre's_charge": 0.79, "centre's_neighbours": [{"atoms": "Si2–Ge4", "group": "GeH₄, which leaves", "length_ang": 4.653, "bond_order": 0, "charge": 0.39}, {"atoms": "Si2–Ge1", "group": "GeH₃", "length_ang": 2.393, "bond_order": 0.97, "charge": 0.21}, {"atoms": "Si2–Ge3", "group": "GeH₃", "length_ang": 2.394, "bond_order": 0.97, "charge": 0.2}, {"atoms": "Si2–F5", "group": "F", "length_ang": 1.668, "bond_order": 0.55, "charge": -0.62, "hydrogen_bonds_accepted": 0}, {"atoms": "Si2–H12", "group": "H", "length_ang": 1.482, "bond_order": 0.92, "charge": -0.15}], "imaginary_modes_counted_as_real_per_cm": ["24i", "2i"]}], "barrier": {"at_25_C_kJ_per_mol": {"ωB97M-V": 105.8, "PBE0-D3(BJ)": 110.5, "r²SCAN-D4": 105.0, "LC-ωPBE-D3(BJ)": 122.6, "ωB97M-V in C-PCM": 124.8}, "range_over_the_methods_kJ_per_mol": 19.8, "that_range_as_percent_of_ωB97M-V's_barrier": 19, "by_ωB97M-V_it_runs": "from the separate reactants to saddle 2", "its_parts_by_ωB97M-V_kJ_per_mol": {"energy_in_a_vacuum": 107.8, "the_continuum": -49.1, "zero_point_energy": -3.7, "thermal_enthalpy": 1.1, "minus_T_times_entropy": 49.6}, "the_same_rise_by_the_structures'_B3LYP-D4_kJ_per_mol": 124.2}, "rates": [{"celsius": 25, "barrier_by_ωB97M-V_kJ_per_mol": 105.8, "log10_of_the_rate_per_second_with_1_mol_per_L_of_etchant": {"ωB97M-V": -5.7, "PBE0-D3(BJ)": -6.6, "r²SCAN-D4": -5.6, "LC-ωPBE-D3(BJ)": -8.7, "ωB97M-V in C-PCM": -9.1}, "log10_of_the_dilute_rate_constant_from_the_separate_reactants_by_ωB97M-V_L_per_mol_s": -5.7}, {"celsius": 80, "barrier_by_ωB97M-V_kJ_per_mol": 115.5, "log10_of_the_rate_per_second_with_1_mol_per_L_of_etchant": {"ωB97M-V": -4.2, "PBE0-D3(BJ)": -4.9, "r²SCAN-D4": -4.1, "LC-ωPBE-D3(BJ)": -6.7, "ωB97M-V in C-PCM": -7.0}}], "another_path": {"mechanism": "direct: no adduct of the new group was found to lie on the path", "points": ["the reactants' complex", {"point": "saddle 4", "what": "Between the two ends of its descents, Si2–F5 forms, Si2–Ge4 breaks, H19 moves from F5 to O8, H21 moves from O6 to Ge4 and H24 moves from O8 to O6.", "unstable_mode_per_cm": "31i", "that_mode_mostly_changes": ["Ge4–H21", "Si2–Ge4", "O8–H24"], "free_energy_at_25_C_kJ_per_mol": {"ωB97M-V": 111.7, "PBE0-D3(BJ)": 121.7, "r²SCAN-D4": 113.7, "LC-ωPBE-D3(BJ)": 128.5, "ωB97M-V in C-PCM": 119.0}, "energy_without_thermal_terms_by_ωB97M-V_kJ_per_mol": 72.8, "centre": "Si2", "centre's_charge": 0.77, "centre's_neighbours": [{"atoms": "Si2–Ge4", "group": "GeH₃, which leaves", "length_ang": 3.639, "bond_order": 0.06, "charge": -0.3}, {"atoms": "Si2–Ge1", "group": "GeH₃", "length_ang": 2.4, "bond_order": 0.96, "charge": 0.21, "angle_from_the_leaving_atom": 78}, {"atoms": "Si2–Ge3", "group": "GeH₃", "length_ang": 2.398, "bond_order": 0.97, "charge": 0.2, "angle_from_the_leaving_atom": 76}, {"atoms": "Si2–F5", "group": "F", "length_ang": 1.659, "bond_order": 0.57, "charge": -0.6, "hydrogen_bonds_accepted": 0, "angle_from_the_leaving_atom": 175}, {"atoms": "Si2–H12", "group": "H", "length_ang": 1.48, "bond_order": 0.92, "charge": -0.15, "angle_from_the_leaving_atom": 72}], "other_changing_bonds": [{"atoms": "Ge4–H21", "length_ang": 2.107, "bond_order": 0.28}, {"atoms": "O6–H21", "length_ang": 1.074, "bond_order": 0.59}, {"atoms": "O6–H24", "length_ang": 1.062, "bond_order": 0.59}, {"atoms": "O8–H24", "length_ang": 1.44, "bond_order": 0.24}], "other_imaginary_modes_counted_as_real_per_cm": ["45i", "9i"]}, "the products' complex"], "barrier_at_25_C_kJ_per_mol": {"ωB97M-V": 111.7, "PBE0-D3(BJ)": 121.7, "r²SCAN-D4": 113.7, "LC-ωPBE-D3(BJ)": 128.5, "ωB97M-V in C-PCM": 119.0}}, "net_reaction": {"about": "That bond's reaction with the neutral reagent, between separate molecules in the continuum with no explicit water, each at 1 mol/L but for water, which is pure. Against eight measured equilibria, ωB97M-V's net reactions are 28 kJ/mol (109%) too favourable for the four in which HF replaces a borate's OH, and 6 (47%) off on average for the rest. Against the NBS tables (Wagman et al., J. Phys. Chem. Ref. Data 11, Suppl. 2, 1982), ωB97M-V in SMD hydrates a lone HF 14 kJ/mol (43%) too weakly, and a water 4 kJ/mol (16%) too strongly, which by itself makes the side with HF too high.", "smiles": "F + [GeH3][SiH]([GeH3])[GeH3] >> F[SiH]([GeH3])[GeH3] + [GeH4]", "free_energy_at_25_C_kJ_per_mol": {"ωB97M-V": -82.4, "PBE0-D3(BJ)": -62.7, "r²SCAN-D4": -78.5, "LC-ωPBE-D3(BJ)": -71.2, "CCSD(T)": -75.9, "ωB97M-V in C-PCM": -81.9}, "energy_without_thermal_terms_by_ωB97M-V_kJ_per_mol": -71.8}, "other_saddles_or_held_points": {"about": "These are the structures' own B3LYP-D4 energies, with no thermal terms, above the reactants' complex. None is on the paths above.", "list": [{"between": ["the products' complex", "intermediate 1"], "is_a_saddle": true, "energy_kJ_per_mol": 106.6, "changing_bonds_ang": ["Si–Ge 3.54", "Ge–H 2.21", "O–H 1.04", "O–H 1.09", "O–H 1.37"]}]}, "starts_in_the_search": 8781, "series": ["Si–GeH₃, with H or GeH₃ on the centre, in which what changes is the number of GeH₃ groups on the centre", "SiH–GeH₃, with SiH₃ or GeH₃ on the centre, in which what changes is the number of GeH₃ groups on the centre", "MH with three M′H₃ groups, one of which leaves, in which what changes is the elements M and M′", "SiH(GeH₃)₂–GeH₃ with each etchant"], "structures_ang": {"the separate cluster": ["Ge -1.909 -0.690 0.993", "Si -0.333 0.466 -0.381", "Ge 1.278 1.575 0.994", "Ge 0.770 -1.084 -1.828", "H -2.629 0.277 1.957", "H -1.181 -1.755 1.840", "H -2.979 -1.405 0.141", "H -1.051 1.481 -1.202", "H 0.602 2.580 1.951", "H 2.040 0.540 1.848", "H 2.310 2.343 0.141", "H 1.814 -0.373 -2.716", "H 1.503 -2.151 -0.988", "H -0.236 -1.806 -2.750"], "the reactants' complex": ["Ge 1.080 1.746 2.506", "Si -0.631 2.050 0.864", "Ge -2.485 0.630 1.381", "Ge 0.272 1.619 -1.310", "F 0.571 -2.197 -3.177", "O 0.574 -2.026 0.614", "O 2.251 -2.321 -1.444", "O -1.421 -1.731 -1.271", "H 2.315 2.625 2.212", "H 1.539 0.271 2.507", "H 0.573 2.083 3.925", "H -1.100 3.464 0.904", "H -3.331 1.242 2.519", "H -3.400 0.441 0.152", "H -2.003 -0.759 1.840", "H -0.838 1.267 -2.323", "H 1.018 2.867 -1.830", "H 1.275 0.451 -1.264", "H 1.311 -2.242 -2.471", "H 0.733 -1.227 1.140", "H -0.212 -1.823 0.050", "H 1.716 -2.188 -0.607", "H 2.848 -1.557 -1.496", "H -0.834 -1.835 -2.047", "H -1.819 -0.853 -1.375"], "saddle 1": ["Ge -2.042 0.482 -0.327", "Si 0.098 1.428 -0.841", "Ge 2.168 0.289 -0.444", "Ge -0.007 0.585 -3.218", "F 0.170 2.170 0.941", "O -0.723 -1.355 2.724", "O 0.547 0.689 2.958", "O -0.105 -2.664 0.556", "H -2.149 -0.980 -0.827", "H -2.446 0.482 1.168", "H -3.147 1.264 -1.083", "H 0.153 2.840 -1.310", "H 3.253 0.790 -1.429", "H 2.760 0.411 0.982", "H 2.026 -1.229 -0.733", "H -1.271 1.039 -4.024", "H -0.016 -0.966 -3.420", "H 1.167 1.046 -4.145", "H 0.396 1.288 2.156", "H -0.472 -1.850 1.873", "H -1.656 -1.096 2.620", "H -0.096 -0.366 2.815", "H 1.496 0.475 2.952", "H -0.805 -2.481 -0.092", "H 0.699 -2.292 0.151"], "intermediate 1": ["Ge -1.796 -1.324 0.002", "Si 0.584 -1.559 0.175", "Ge 0.739 -2.232 -2.270", "Ge 2.097 0.264 -0.187", "F 0.519 -1.145 2.014", "O -0.774 0.930 2.862", "O -0.266 2.820 1.365", "O -0.969 2.301 -1.040", "H -2.441 -2.648 -0.477", "H -2.545 -0.899 1.290", "H -2.170 -0.279 -1.084", "H 1.137 -2.883 0.574", "H 2.194 -2.468 -2.803", "H 0.031 -3.581 -2.639", "H 0.154 -1.245 -3.337", "H 2.227 1.284 0.973", "H 1.722 1.069 -1.456", "H 3.524 -0.284 -0.448", "H -1.713 0.696 2.782", "H -0.275 0.121 2.552", "H -0.498 1.977 2.012", "H 0.704 2.913 1.355", "H -0.551 2.597 0.398", "H -0.159 2.106 -1.543", "H -1.475 1.469 -1.068"], "saddle 2": ["Ge -1.632 2.885 -0.080", "Si -1.801 1.024 1.412", "Ge -1.866 -1.171 0.457", "Ge 1.486 0.967 0.944", "F -3.333 1.183 2.062", "O 0.412 0.241 -2.020", "O 1.286 -2.022 -2.050", "O 2.242 -2.577 0.356", "H -2.980 3.651 -0.101", "H -1.338 2.427 -1.520", "H -0.537 3.878 0.356", "H -0.944 1.121 2.618", "H -2.035 -1.105 -1.074", "H -3.100 -1.916 1.023", "H -0.619 -2.012 0.777", "H 1.685 2.073 2.060", "H 2.939 1.080 0.297", "H 1.816 -0.294 1.868", "H 0.820 -0.833 -2.047", "H 0.544 0.573 -1.066", "H -0.552 0.216 -2.161", "H 2.116 -1.791 0.926", "H 2.028 -2.087 -2.673", "H 1.705 -3.269 0.776", "H 1.656 -2.241 -1.139"], "intermediate 2": ["Ge 1.903 0.233 -2.521", "Si 2.188 1.503 -0.512", "Ge 0.191 1.953 0.734", "Ge 1.127 -1.929 0.874", "F 2.674 3.009 -1.040", "O -2.052 -1.810 0.761", "O -2.632 -0.123 2.641", "O -2.381 -0.706 -1.563", "H 1.994 1.152 -3.762", "H 0.524 -0.456 -2.543", "H 2.983 -0.860 -2.654", "H 3.340 1.080 0.319", "H -1.048 1.443 -0.028", "H 0.206 1.284 2.124", "H 0.029 3.477 0.936", "H 1.609 -0.560 0.179", "H 2.126 -2.860 0.059", "H 2.047 -1.763 2.160", "H -3.406 0.428 2.435", "H -1.009 -1.942 0.838", "H -1.548 -0.816 -2.052", "H -2.305 -1.133 1.484", "H -1.894 0.505 2.719", "H -2.204 -1.366 -0.147", "H -2.462 0.255 -1.441"], "saddle 3": ["Ge 1.791 0.410 -2.553", "Si 2.195 1.588 -0.506", "Ge 0.256 1.938 0.861", "Ge 1.068 -1.977 0.680", "F 2.662 3.114 -0.973", "O -2.023 -1.776 0.773", "O -2.445 -0.169 2.840", "O -2.448 -0.459 -1.487", "H 0.409 -0.271 -2.526", "H 2.856 -0.675 -2.804", "H 1.814 1.397 -3.742", "H 3.375 1.099 0.245", "H 0.065 3.451 1.111", "H -1.004 1.406 0.155", "H 0.378 1.235 2.228", "H 1.850 -2.943 -0.294", "H 1.976 -2.129 1.964", "H 1.683 -0.606 0.151", "H -3.190 0.441 2.717", "H -0.857 -1.910 0.765", "H -2.225 -1.278 -0.079", "H -2.219 -1.148 1.536", "H -1.666 0.407 2.913", "H -2.716 -1.043 -2.215", "H -1.586 -0.101 -1.761"], "the products' complex": ["Ge 2.074 -0.068 -1.388", "Si 0.519 -1.762 -0.725", "Ge -1.637 -1.124 0.096", "Ge -1.425 2.149 -2.329", "F 0.165 -2.557 -2.148", "O 1.170 -0.643 1.645", "O -0.204 -1.995 3.638", "O 0.570 2.023 1.670", "H 1.629 1.339 -0.955", "H 3.459 -0.346 -0.761", "H 2.240 -0.066 -2.924", "H 1.152 -2.834 0.078", "H -2.681 -1.259 -1.034", "H -1.665 0.327 0.604", "H -2.079 -2.050 1.250", "H -0.827 2.762 -1.051", "H -2.955 2.068 -2.190", "H -0.855 0.739 -2.543", "H 0.976 0.328 1.680", "H 2.125 -0.720 1.791", "H -1.035 -2.258 3.214", "H 0.281 -1.510 2.930", "H -1.065 3.037 -3.534", "H -0.209 2.199 2.221", "H 0.277 2.221 0.765"], "saddle 4": ["Ge 0.488 -1.218 3.572", "Si 0.800 0.178 1.645", "Ge 2.084 -0.787 -0.135", "Ge -1.389 -2.413 0.326", "F 1.722 1.446 2.186", "O -1.458 0.087 -1.605", "O -0.452 3.816 -3.349", "O -0.160 2.189 -1.212", "H 0.867 -0.402 4.830", "H 1.396 -2.461 3.516", "H -0.973 -1.678 3.719", "H -0.464 0.822 1.223", "H 3.503 -0.173 -0.079", "H 2.224 -2.309 0.046", "H 1.499 -0.504 -1.529", "H -1.697 -3.615 -0.667", "H -2.634 -2.617 1.288", "H -0.324 -3.174 1.212", "H -0.500 2.675 -0.445", "H -1.124 -0.294 -2.438", "H -1.324 -0.669 -0.855", "H 0.304 3.764 -3.956", "H -1.219 3.576 -3.894", "H -0.897 0.967 -1.407", "H -0.274 2.795 -1.993"]}, "run_times": ["search by a learned potential (OrbMol-v2) plus a model of solvation (25 atoms): 557 s on 32 vCPUs (AMD EPYC).", "convergence of saddles, with the descents to their ends, by B3LYP-D4 in C-PCM water, in PySCF, 5 runs (25 atoms): 686 to 883 s each on 8 vCPUs (AMD EPYC, Intel Xeon).", "relaxation of the lowest candidates by B3LYP-D4 in C-PCM water, in PySCF, 4 runs (25 atoms): 508 to 753 s each on 8 vCPUs (AMD EPYC, Intel Xeon).", "vibrations by B3LYP-D4 in C-PCM water, in PySCF, 9 runs (14 to 25 atoms): 179 to 1,040 s each on 16 vCPUs (AMD EPYC, Intel Xeon).", "search by a learned potential (OrbMol-v2) plus a model of solvation, 3 runs (11 to 14 atoms): 18 to 238 s each on 16 vCPUs (AMD EPYC, Intel Xeon).", "relaxation of the lowest candidates by B3LYP-D4 in C-PCM water, in PySCF, 5 runs (2 to 14 atoms): 12 to 132 s each on 4 vCPUs (AMD EPYC).", "vibrations by B3LYP-D4 in C-PCM water, in PySCF, 4 runs (2 to 11 atoms): 7 to 245 s each on 4 vCPUs (AMD EPYC).", "search by a learned potential (OrbMol-v2) plus a model of solvation, 2 runs (2 to 5 atoms): 11 to 15 s each on 4 vCPUs (AMD EPYC).", "def2-TZVPD single points in PySCF, in four functionals in SMD water, and in ωB97M-V also in C-PCM and a vacuum, 13 runs (2 to 25 atoms): 11 to 1,527 s each on 4 vCPUs (AMD EPYC, Intel Xeon)."]}